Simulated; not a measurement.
{"formula": "Ba3Mg8Zn3", "space_group": "Immm", "property": "orbital make-up of the electronic states", "method": {"name": "r²SCAN, with Löwdin's projections of the states", "program": "our DFT code", "known_error": "In our tests on 61 crystals, our DFT code and VASP agreed within 0.05 eV on a centre and 1 point on a share nine times in ten, but another choice of orbitals often changes a share by 10 to 60% of itself, and typically moves a centre by 0.1 eV, or by 0.3 for an early metal's d and 0.7 for a metal's p."}, "notes": ["Our DFT code projects the states on free atoms' orbitals, made orthogonal by Löwdin's method, and our own script averages over energy, so counts and shares are approximate.", "A shell's centre is the mean energy of the middle 80% of its filled states, over all its element's atoms, and its marks are the means around their 10% and 90% points. Its count includes its share of the bonds, so a formally empty shell has one too.", "In our tests against measurement (in arXiv:1505.05245 and arXiv:2007.11150), r²SCAN put the d states of Zn and Cd 1.6 to 3.2 eV too high.", "Energies are from the Fermi level, and states are counted down to −17 eV. A shell may have gaps between its marks, so its centre is a mean and needn't be a level. Weight in a distant band can pull a mark far out, and the centre too.", "Densities of states are of both spins, and are converged to about 5%, except beside narrow peaks and in dips. Those at the Fermi level are averaged over about 0.1 eV, so beside a steep edge they take in its tail.", "The empty d shell of Ba is projected on for the shares, and not for the counts.", "The d shell of Ba is wide enough to take in part of the neighbours' states, so its weight at the Fermi level can be too high.", "These states are calculated without spin–orbit coupling, which would split Ba 5p."], "caution": "Some of these results are doubtful; see the notes after them.", "values": {"filled_shells": {"Ba 5p": {"electrons_per_atom": 6.0, "centre_eV": -14.06, "lower_mark_eV": -14.3, "upper_mark_eV": -13.9}, "Zn 3d": {"electrons_per_atom": 10.0, "centre_eV": -7.23, "lower_mark_eV": -7.3, "upper_mark_eV": -7.2}}, "states_at_the_fermi_level_per_eV_per_atom": 0.59, "mean_states_per_eV_per_atom_in_ranges_from_the_fermi_level": {"−1.5 to 0 eV": 0.51, "−0.3 to 0 eV": 0.68, "0 to 0.3 eV": 0.51, "0 to 1.5 eV": 0.57}, "shares_at_the_fermi_level_percent": {"Ba 5d": 40, "the rest": 60}, "states_at_the_fermi_level_per_eV_per_atom_of_its_element": {"Ba 5d": 1.11, "Zn 3d": 0.003}}, "structure": {"cell": {"a": 4.968, "b": 11.386, "c": 14.413}, "sites": [["Ba", "2a", 0, 0, 0], ["Ba", "4i", 0, 0, 0.3257], ["Mg", "8l", 0, 0.2915, 0.1023], ["Mg", "8l", 0, 0.34, 0.3194], ["Zn", "2d", 0.5, 0, 0.5], ["Zn", "4h", 0, 0.2446, 0.5]], "relaxed_in": "r²SCAN", "starting_structure": "a calculated one from the Alexandria database"}, "ground_state": {"method": "r²SCAN", "program": "our DFT code", "energy_above_hull_meV_per_atom": 76, "magnetic_order": "none"}, "notes_on_the_results": {"notes": ["Within 1.5 eV of the Fermi level the density of states, per eV and atom and averaged over about 0.1 eV, is highest (0.75) at +0.55 eV. It stays above half of that from −1.18 to +1.33 eV. Within 1.5 eV of the Fermi level it is lowest (0.30) at −1.35 eV.", "The rest of the states lies in shells that aren't named, such as most elements' outer s, or in no orbital, as between the atoms. At the Fermi level it is so large that the named shells are a poor description. Most metals' empty p shells aren't projected on, so their neighbours' counts and shares take in part of that weight."]}, "run_times": {"this_property": ["Our DFT code, r²SCAN single point with density of states, 2 runs (14 atoms, 8×8×8 k-mesh, 15×15×15 k-mesh for the density of states): 1.8 to 3.0 min each on 16 vCPUs (Intel Xeon).", "Of these, the runs added for the analysis of the shells (methods run: r²SCAN) used 47 vCPU-minutes.", "Of these, the runs added for the analysis of the Fermi level (methods run: r²SCAN) used 28 vCPU-minutes.", "A calculation may also rest on runs that weren't added for it."]}}